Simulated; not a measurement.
{"formula": "Sr2Ir4AlGe3", "space_group": "P-4m2", "property": "orbital make-up of the electronic states", "method": {"name": "r²SCAN, with Löwdin's projections of the states", "program": "our DFT code", "known_error": "In our tests on 61 crystals, our DFT code and VASP agreed within 0.05 eV on a centre and 1 point on a share nine times in ten, but another choice of orbitals often changes a share by 10 to 60% of itself, and typically moves a centre by 0.1 eV, or by 0.3 for an early metal's d and 0.7 for a metal's p."}, "notes": ["Our DFT code projects the states on free atoms' orbitals, made orthogonal by Löwdin's method, and our own script averages over energy, so counts and shares are approximate.", "A shell's centre is the mean energy of the middle 80% of its filled states, over all its element's atoms, and its marks are the means around their 10% and 90% points. Its count includes its share of the bonds, so a formally empty shell has one too.", "Energies are from the Fermi level, and states are counted down to −12 eV, or −17 for Al 3p, Ge 4s and Ge 4p. A shell may have gaps between its marks, so its centre is a mean and needn't be a level. Weight in a distant band can pull a mark far out, and the centre too.", "Densities of states are of both spins, and are converged to about 5%, except beside narrow peaks and in dips. Those at the Fermi level are averaged over about 0.1 eV, so beside a steep edge they take in its tail.", "The rest of the states lies in shells that aren't named, such as most elements' outer s, or in no orbital, as between the atoms. Most metals' empty p shells aren't projected on, so their neighbours' counts and shares take in part of that weight.", "The empty d shell of Sr is projected on for the shares, and not for the counts.", "The d shell of Sr is wide enough to take in part of the neighbours' states, so its weight at the Fermi level can be too high.", "These states are calculated without spin–orbit coupling, which would split Ir 5d."], "structure": {"cell": {"a": 4.226, "c": 10.482}, "sites": [["Sr", "2g", 0, 0.5, 0.2481], ["Ir", "1a", 0, 0, 0], ["Ir", "1b", 0.5, 0.5, 0], ["Ir", "2g", 0, 0.5, 0.6301], ["Al", "1c", 0.5, 0.5, 0.5], ["Ge", "1d", 0, 0, 0.5], ["Ge", "2g", 0, 0.5, 0.8748]], "relaxed_in": "r²SCAN", "starting_structure": "a calculated one from the Alexandria database"}, "values": {"filled_shells": {"Ir 5d": {"electrons_per_atom": 8.3, "centre_eV": -2.9, "lower_mark_eV": -5.1, "upper_mark_eV": -1.3}, "Al 3p": {"electrons_per_atom": 2.0, "centre_eV": -3.89, "lower_mark_eV": -8.9, "upper_mark_eV": -0.7}, "Ge 4s": {"electrons_per_atom": 1.5, "centre_eV": -9.47, "lower_mark_eV": -10.7, "upper_mark_eV": -3.8}, "Ge 4p": {"electrons_per_atom": 2.9, "centre_eV": -4.02, "lower_mark_eV": -6.1, "upper_mark_eV": -1.0}}, "states_at_the_fermi_level_per_eV_per_atom": 0.38, "mean_states_per_eV_per_atom_in_ranges_from_the_fermi_level": {"−1.5 to 0 eV": 0.44, "−0.3 to 0 eV": 0.38, "0 to 0.3 eV": 0.4, "0 to 1.5 eV": 0.46}, "shares_at_the_fermi_level_percent": {"Ir 5d": 38, "Ge 4p": 21, "Sr 4d": 16, "Al 3p": 9, "Ge 4s": 5, "the rest": 11}, "states_at_the_fermi_level_per_eV_per_atom_of_its_element": {"Sr 4d": 0.31, "Ir 5d": 0.37, "Al 3p": 0.33, "Ge 4s": 0.06, "Ge 4p": 0.27}}, "ground_state": {"method": "r²SCAN", "program": "our DFT code", "energy_above_hull_meV_per_atom": 57, "magnetic_order": "none"}, "notes_on_the_results": {"notes": ["Within 1.5 eV of the Fermi level the density of states, per eV and atom and averaged over about 0.1 eV, is highest (0.84) at the lower end of that range. Within 1.5 eV of the Fermi level it is lowest (0.34) at +0.95 eV."]}, "run_times": {"this_property": ["Our DFT code, r²SCAN single point with density of states, 2 runs (10 atoms, 324 k-points, 1,792-point k-mesh for the density of states): 36 to 89 s each on 16 vCPUs (Intel Xeon).", "Of these, the runs added for the analysis of the shells (methods run: r²SCAN) used 9.6 vCPU-minutes.", "Of these, the runs added for the analysis of the Fermi level (methods run: r²SCAN) used 24 vCPU-minutes.", "A calculation may also rest on runs that weren't added for it."]}}